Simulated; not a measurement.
{"formula": "AgNi2CoF8", "space_group": "Cmmm", "property": "a calculation that gave no result", "of": {"calculation": "a core-hole calculation", "settings": {"element": "Ni", "functional": "hse06"}}, "method": {"name": "a core-hole calculation in HSE06, for the crystal as relaxed in r²SCAN+U (U = 2.4 eV on Ni and 2.3 eV on Co)", "program": "dft"}, "notes": ["The remaining notes are on the crystal's structure and ground state.", "r²SCAN+U can choose the wrong magnetic order, or give one to a crystal that really has none."], "caution": "The crystal's structure or ground state is in some doubt; see the notes after the results.", "structure": {"cell": {"a": 6.67, "b": 6.694, "c": 6.491}, "sites": [["Ag", "2a", 0, 0, 0], ["Ni", "4l", 0, 0.5, 0.2586], ["Co", "2d", 0, 0, 0.5], ["F", "4g", 0.3169, 0, 0], ["F", "4h", 0.3048, 0, 0.5], ["F", "8n", 0, 0.2067, 0.2769]], "relaxed_in": "r²SCAN+U (U = 2.4 eV on Ni and 2.3 eV on Co)", "starting_structure": "a calculated one from the Alexandria database"}, "ground_state": {"method": "r²SCAN+U", "program": "dft", "energy_above_hull_meV_per_atom": 36, "magnetic_order": "ferrimagnetic"}, "notes_on_the_results": {"notes": ["The DFT code gave no binding energy, since with the hole the supercell's moments or occupations changed by more than it allows for a hole.", "The remaining notes are on the crystal's structure and ground state.", "The crystal has moments on Ag, which has no U, and in our tests on such compounds so narrow a gap in r²SCAN+U was typically a seventh of HSE06's."]}, "run_times": {"this_calculation": ["HSE06 single point (12 atoms, 64 k-points, spin-polarised): 3.1 min on 16 vCPUs (AMD EPYC).", "HSE06 ΔSCF core-level binding energy from a ground state and a core-hole run, with its final state rejected (48 atoms, 16 k-points, spin-polarised): 96 min on 16 vCPUs (AMD EPYC).", "Together these used 26 vCPU-hours."]}}